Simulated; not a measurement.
{"formula": "LiCoSe2", "space_group": "P-3m1", "property": "electric field gradients and quadrupole couplings", "method": {"name": "r²SCAN", "program": "dft", "known_error": "In our tests on 74 crystals, 83 quadrupole couplings of various elements lay typically 10% from the measured ones, and within 25% four times in five, though small ones can be far off."}, "notes": ["The gradients are for atoms at rest. Vzz is the tensor's principal value of largest size. A coupling is the size of eQVzz/h, for the isotope's tabulated quadrupole moment Q (Stone, IAEA, INDC(NDS)-0833, 2021)."], "structure": {"cell": {"a": 3.578, "c": 5.986}, "sites": [["Li", "1a", 0, 0, 0], ["Co", "1b", 0, 0, 0.5], ["Se", "2d", "1/3", "2/3", 0.2932]], "relaxed_in": "r²SCAN", "starting_structure": "a calculated one, made by putting other elements into a structure from the Materials Project or the Crystallography Open Database and relaxing it with the learned potential PET-OMat"}, "values": {"sites": {"Li": {"Vzz_1e21_V_per_m2": -0.033, "asymmetry": 0.0, "isotope": "7Li", "quadrupole_coupling_size_MHz": 0.032, "highest_NQR_line_MHz": 0.016}, "Co": {"Vzz_1e21_V_per_m2": 1.8, "asymmetry": 0.0, "Vzz_axis": "along c", "isotope": "59Co", "quadrupole_coupling_size_MHz": 18.3, "highest_NQR_line_MHz": 3.93}, "Se": {"Vzz_1e21_V_per_m2": -5.2, "asymmetry": 0.0}}}, "ground_state": {"method": "r²SCAN", "program": "dft", "energy_above_hull_meV_per_atom": 17, "magnetic_order": "none"}, "notes_on_the_results": {"notes": ["By Löwdin's projections, Co's d orbitals hold 7.80 electrons, and dxy + dx²−y² − (dxz + dyz)/2 − dz² is 0.00, with z along the axis of Vzz. These counts move charge from anions to cations, so they compare only between sites with like neighbours, and to about 0.03 electron. A positive imbalance makes Vzz more positive, but uneven p orbitals, which aren't counted, often outweigh it.", "The remaining notes are on the crystal's structure and ground state.", "At its size, the gap in r²SCAN is typically 20 to 40% too narrow, by our tests, and can be under half the real one."]}, "run_times": {"this_property": ["r²SCAN single point with electric field gradients (4 atoms, 756 k-points): 10 s on 4 vCPUs (Intel Xeon).", "r²SCAN single point (4 atoms, 756 k-points): 11 s on 4 vCPUs (Intel Xeon).", "Together these used 84 vCPU-seconds."]}}